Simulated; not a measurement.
{"film": "phosphosilicate glass with one P to eight Si", "guest": "Ti", "method": "Plane-wave PAW DFT in our DFT code, at Γ, in fixed periodic cells with one added atom of the guest. Many starts were proposed by a learned potential, and r²SCAN found every structure here, with a cutoff of 330 eV, coarse grids and a held total spin. Energies are single points at those structures, with a free spin and the program's search for lower electronic states, in r²SCAN, r²SCAN+rVV10 and PBEsol at 570 eV, and in HSE06 and DD-PBE0 at 510 eV. (The cutoffs are smooth, and the program's warnings quote their upper ends, 10% higher.) Another method may prefer another site, spin or path than r²SCAN's. DD-PBE0 is PBE0 with 1/ε∞ of exact exchange, here 0.46. A full shell with a wide gap was tested for a magnetic state only in r²SCAN. There is no spin–orbit coupling, and no thermal or zero-point term. A cell's highest filled and lowest empty Kohn–Sham levels are given where they lie at the guest, shifted for its images, which can put them outside the gap.", "cells": "The film is modelled by 5 periodic cells, with no surface, which were chosen from 12 for a low energy and a wide gap. Each was built from chosen groups, with no dangling bond, by Wooten, Winer and Weaire's bond switching on our own rough springs, at a chosen 2.2 g/cm³, so its chemistry is assumed, and a deposited film has more defects. The learned potential PET-MAD-S 1.6 then relaxed each, with or without a brief anneal, and kept whichever of 50 or more local disturbances lowered it, and r²SCAN+rVV10 relaxed it to zero stress. This record uses 3 of them.", "check_against_measurements": "We found no measured energy of solution or charge level to check these against. Ten ions' bonds in silica, two silicate glasses and As₂Se₃ were a mean of 3.7% from those in X-ray absorption, and mostly too long, which missed our mark of 3%. The measured ions have compensating charges nearby, which these lack, and six are in a glass of another composition.", "known_errors": "Cells scatter by a median 0.14 eV, and in 10 trials another seed's first search moved the stablest energy by a mean of 0.15 eV (each about 6% of a typical one), and at worst by 0.65 eV. In cells four times as large, 9 energies at charge +1 moved by a mean of 0.02 eV (about 1%), 16 at +2 by 0.10 eV (2%), and 10 at higher charges by 0.25 eV (5%), and at worst by 0.53 eV. About a tenth of charged sites have a potential that is centred away from the guest, and can be further off. VASP's r²SCAN, at the same structures, differed from 21 energies of solution by a mean of 0.04 eV (1.5%). A search twice as hard found a site over 0.1 eV lower for 16 of 81 charges, and ended that much higher for 3. Real films have rarer and deeper sites, and other defects, than a few small cells do, and their density may differ.", "film_alone": {"atoms_in_a_cell": {"Si": 32, "P": 4, "O": 74}, "density_g_per_cm3": 2.31, "r²SCAN_permittivity_at_Γ_as_a_median_of_three_cells": {"static": 4.0, "optical": 2.19}, "gap_at_Γ_eV": {"r²SCAN": 6.0, "r²SCAN+rVV10": 5.88, "PBEsol": 5.3, "HSE06": 7.1, "DD-PBE0": 10.04}}, "definitions": "An energy of solution is that of moving one atom from its own crystal (hcp Ti, relaxed in each semilocal method on a dense mesh), or from the vacuum, to the lowest site found in a cell. Any electrons go to or from the middle of that method's gap. A real contact sets another Fermi level, and each eV higher adds the charge × 1 eV, so a negative energy needn't mean that the metal dissolves. A charge is the whole cell's, and needn't be the guest's oxidation state. Its images are corrected by Kumagai and Oba's scheme. Charges from 0 to +3 were tried. A learned potential relaxed over 100 starts in a cell, in its voids and its bonds, and at each charge r²SCAN relaxed the lowest few and some others. The guest replaces no atom, so a slow reaction with the film could end lower. A charge has values only if r²SCAN leaves no loose electron, hole or spin in the film in at least half of the cells, though the film's own bonds may take up or give a pair of electrons. A level under 0 or over the gap lies in a band. Two of the film's atoms count as bonded up to 0.33 Å over their covalent radii's sum, unless both are Si, Ge, B or P and they share two or more N, O or C neighbours. A bond is listed as broken or made only if their distance also changes by over 0.5 Å, and a metal's contacts with metals, Si or Ge aren't listed.", "stablest_charge_at_mid-gap": {"r²SCAN": "0", "r²SCAN+rVV10": "0", "PBEsol": "0", "HSE06": "+1", "DD-PBE0": "+1"}, "its_mean_energy_of_solution_eV": {"from_its_crystal": {"r²SCAN": -0.96, "r²SCAN+rVV10": -1.06, "PBEsol": -0.44}, "from_the_free_atom": {"r²SCAN": -5.6, "r²SCAN+rVV10": -5.94, "PBEsol": -6.26, "HSE06": -5.33, "DD-PBE0": -5.25}}, "references'_moments_μB": {"the_free_atom": {"r²SCAN": 4.0, "r²SCAN+rVV10": 4.0, "PBEsol": 4.0, "HSE06": 2.0, "DD-PBE0": 2.0}}, "mean_charge_levels_over_the_valence_edge_eV": {"r²SCAN": {"+3/+2": 1.11, "+2/+1": 1.7, "+1/0": 2.8}, "r²SCAN+rVV10": {"+3/+2": 1.11, "+2/+1": 1.69, "+1/0": 2.77}, "PBEsol": {"+3/+2": 0.78, "+2/+1": 1.52, "+1/0": 2.51}, "HSE06": {"+3/+2": 2.17, "+2/+1": 2.46, "+1/0": 4.15}, "DD-PBE0": {"+3/+1": 4.19, "+1/0": 6.42}}, "methods_agree_on": {"the_stablest_charge": false, "the_sign_from_its_crystal": true, "the_sign_from_the_free_atom": true}, "by_charge": {"0": {"mean_from_its_crystal_eV": {"r²SCAN": -0.96, "r²SCAN+rVV10": -1.06, "PBEsol": -0.44}, "mean_from_the_free_atom_eV": {"r²SCAN": -5.6, "r²SCAN+rVV10": -5.94, "PBEsol": -6.26, "HSE06": -4.73, "DD-PBE0": -3.85}, "r²SCAN_lowest_sites": {"cell 1": {"from_its_crystal_eV": -1.31, "film's_bonds_changed": {"broken": {"P–O": 3}}, "neighbours_Å": "O 1.80, O 1.83, O 1.87, O 1.98, O 2.13", "guest's_Bader_charge_e": 2.28, "cell's_moment_μB": 2.0, "guest's_Hirshfeld_moment_μB": 0.3, "highest_filled_level": {"over_the_film's_valence_edge_eV": 2.62, "share_on_the_guest": 0.15}, "lowest_empty_level": {"over_the_film's_valence_edge_eV": 4.14, "share_on_the_guest": 0.45}, "atoms_within_3.6_Å_of_the_guest_xyz": "O -0.19 -1.71 -0.53; O 0.60 0.70 -1.58; O -1.70 0.75 0.14; O 1.64 0.61 0.93; O -0.08 -0.64 2.03; P 1.26 -0.01 2.28; Si -1.22 -2.89 -0.13; P -2.89 1.07 -0.80; O -2.28 0.91 -2.25; P 1.42 1.09 -2.86"}, "cell 2": {"from_its_crystal_eV": -0.81, "film's_bonds_changed": {"broken": {"P–O": 3}}, "neighbours_Å": "O 1.79, O 1.81, O 1.81, O 1.82", "guest's_Bader_charge_e": 2.3, "cell's_moment_μB": 2.0, "guest's_Hirshfeld_moment_μB": 0.15, "highest_filled_level": {"over_the_film's_valence_edge_eV": 2.41, "share_on_the_guest": 0.07}, "lowest_empty_level": {"over_the_film's_valence_edge_eV": 4.32, "share_on_the_guest": 0.43}, "atoms_within_3.6_Å_of_the_guest_xyz": "O 0.08 -1.38 -1.14; O -1.60 -0.10 0.83; O 0.05 1.56 -0.92; O 1.51 -0.12 1.00; Si 1.02 -1.57 -2.44; Si -2.43 -1.38 1.36; Si 2.15 0.62 2.26; P -0.81 2.86 -1.27; O -1.32 -2.47 1.89; O 2.54 -1.09 -2.09; O 1.71 2.20 2.24"}, "cell 3": {"from_its_crystal_eV": -0.76, "film's_bonds_changed": {"broken": {"P–O": 3}, "made": {"Si–O": 1}}, "neighbours_Å": "O 1.78, O 1.82, O 1.86, O 1.88, O 2.24", "guest's_Bader_charge_e": 2.32, "cell's_moment_μB": 2.0, "guest's_Hirshfeld_moment_μB": 0.2, "highest_filled_level": {"over_the_film's_valence_edge_eV": 2.72, "share_on_the_guest": 0.08}, "lowest_empty_level": {"over_the_film's_valence_edge_eV": 4.47, "share_on_the_guest": 0.4}, "atoms_within_3.6_Å_of_the_guest_xyz": "O 1.17 -1.13 0.74; O -0.47 1.11 1.37; O -1.59 -0.96 0.00; O 1.06 1.25 -0.92; O -0.31 -1.01 -1.98; Si -1.47 -2.10 -1.15; Si 1.98 2.53 -0.70; P -1.11 2.12 2.38; Si 2.18 -2.17 1.41; O -0.39 -3.31 -1.00; Si 0.07 -0.66 -3.51"}}}, "+1": {"mean_from_its_crystal_eV": {"r²SCAN": -0.76, "r²SCAN+rVV10": -0.9, "PBEsol": -0.29}, "mean_from_the_free_atom_eV": {"r²SCAN": -5.4, "r²SCAN+rVV10": -5.77, "PBEsol": -6.12, "HSE06": -5.33, "DD-PBE0": -5.25}, "r²SCAN_lowest_sites": {"cell 1": {"from_its_crystal_eV": -1.17, "charge_correction_in_that_eV": 0.41, "film's_bonds_changed": {"broken": {"Si–O": 1, "P–O": 2}, "made": {"Si–O": 1, "P–O": 1}}, "neighbours_Å": "O 1.79, O 1.89, O 2.04, O 2.40, O 2.63", "guest's_Bader_charge_e": 2.01, "cell's_moment_μB": 1.0, "guest's_Hirshfeld_moment_μB": 0.91, "highest_filled_level": {"over_the_film's_valence_edge_eV": 1.77, "share_on_the_guest": 0.81}, "lowest_empty_level": {"over_the_film's_valence_edge_eV": 3.17, "share_on_the_guest": 0.76}, "atoms_within_3.6_Å_of_the_guest_xyz": "O -0.41 -1.35 -1.12; O 0.98 1.31 -0.94; O 1.76 -0.73 0.71; O -1.45 -0.88 1.70; O -2.52 0.52 -0.54; O 0.72 2.53 1.60; P 2.98 -0.94 -0.16; Si -0.66 -2.93 -0.98; Si -1.79 0.48 2.60; P 2.21 1.31 -1.93; O -2.24 1.72 1.67; O -1.53 2.89 -0.57; Si -2.65 2.01 0.13; O 1.68 0.23 -3.01; O 3.27 0.24 -1.11; O -0.42 0.94 3.31; O -1.50 -3.18 0.40"}, "cell 2": {"from_its_crystal_eV": -0.02, "charge_correction_in_that_eV": 0.44, "film's_bonds_changed": {"broken": {"P–O": 1}}, "neighbours_Å": "O 1.82, O 1.88, O 2.19, O 2.25, O 2.41, O 2.69", "guest's_Bader_charge_e": 1.98, "cell's_moment_μB": 1.0, "guest's_Hirshfeld_moment_μB": 0.91, "highest_filled_level": {"over_the_film's_valence_edge_eV": 1.58, "share_on_the_guest": 0.82}, "lowest_empty_level": {"over_the_film's_valence_edge_eV": 3.08, "share_on_the_guest": 0.81}, "atoms_within_3.6_Å_of_the_guest_xyz": "O 0.50 -1.06 1.40; O -1.76 0.64 0.13; O -1.37 -1.63 -0.50; O 1.29 1.67 0.77; O 1.32 0.29 -2.00; O 0.98 -2.12 -1.34; P -2.74 -0.60 -0.17; Si 0.78 -0.51 2.87; Si -0.59 -2.47 -1.68; Si 2.09 -1.19 -2.06; O 0.11 0.99 3.02; Si 0.73 2.25 2.25; Si 1.37 1.86 -2.60; O -3.08 -1.11 1.32; Si 2.54 2.53 0.04; O -0.17 2.34 -2.73"}, "cell 3": {"from_its_crystal_eV": -1.09, "charge_correction_in_that_eV": 0.45, "film's_bonds_changed": {"broken": {"Si–O": 2, "P–O": 1}, "made": {"Si–O": 2}}, "neighbours_Å": "O 1.82, O 1.91, O 2.00, O 2.21, O 2.36", "guest's_Bader_charge_e": 2.02, "cell's_moment_μB": 1.0, "guest's_Hirshfeld_moment_μB": 0.91, "highest_filled_level": {"over_the_film's_valence_edge_eV": 2.14, "share_on_the_guest": 0.82}, "lowest_empty_level": {"over_the_film's_valence_edge_eV": 3.58, "share_on_the_guest": 0.78}, "atoms_within_3.6_Å_of_the_guest_xyz": "O 0.46 -0.35 -1.73; O -0.07 -1.88 0.34; O -0.68 1.55 1.06; O 1.91 0.43 1.02; O -2.26 -0.67 -0.08; Si -1.63 -2.20 0.35; O 0.48 -0.75 2.78; Si 0.76 -1.78 -2.43; Si 2.03 -0.57 2.34; P -0.68 3.01 1.44; O 2.28 2.52 -0.52; Si 3.00 1.66 0.65"}}}, "+2": {"mean_from_its_crystal_eV": {"r²SCAN": 0.54, "r²SCAN+rVV10": 0.36, "PBEsol": 0.84}, "mean_from_the_free_atom_eV": {"r²SCAN": -4.11, "r²SCAN+rVV10": -4.52, "PBEsol": -4.98, "HSE06": -4.24, "DD-PBE0": -4.37}, "r²SCAN_lowest_sites": {"cell 1": {"from_its_crystal_eV": 0.21, "charge_correction_in_that_eV": 1.53, "film's_bonds_changed": {"broken": {"Si–O": 1, "P–O": 1}, "made": {"Si–O": 1}}, "neighbours_Å": "O 1.80, O 1.81, O 1.84, O 2.06, O 2.45, O 2.46", "guest's_Bader_charge_e": 2.33, "cell's_moment_μB": 0, "highest_filled_level": {"over_the_film's_valence_edge_eV": -1.03, "share_on_the_guest": 0.03}, "lowest_empty_level": {"over_the_film's_valence_edge_eV": 1.61, "share_on_the_guest": 0.77}, "atoms_within_3.6_Å_of_the_guest_xyz": "O 1.43 1.10 0.07; O 0.30 -0.56 -1.70; O -0.06 -1.53 1.02; O -1.34 1.56 0.00; O -0.36 0.41 2.39; O -2.35 -0.59 -0.46; Si -0.75 -1.19 2.47; Si -2.70 0.95 -0.77; Si 1.33 -1.78 -1.98; O 2.35 -1.74 -0.74; P 2.68 1.82 -0.65; Si -1.38 3.12 0.68; O -2.46 1.26 -2.30"}, "cell 2": {"from_its_crystal_eV": 0.99, "charge_correction_in_that_eV": 1.56, "film's_bonds_changed": {"broken": {"Si–O": 1}, "made": {"Si–O": 1}}, "neighbours_Å": "O 2.05, O 2.23, O 2.26, O 2.27, O 2.35", "guest's_Bader_charge_e": 1.63, "cell's_moment_μB": 2.0, "guest's_Hirshfeld_moment_μB": 1.79, "highest_filled_level": {"over_the_film's_valence_edge_eV": 1.62, "share_on_the_guest": 0.85}, "lowest_empty_level": {"over_the_film's_valence_edge_eV": 3.05, "share_on_the_guest": 0.8}, "atoms_within_3.6_Å_of_the_guest_xyz": "O -0.17 1.03 1.77; O 1.39 -0.02 -1.74; O -1.02 -0.47 -1.96; O 0.81 -1.95 0.84; O -2.31 -0.41 0.11; Si -2.56 -0.08 -1.49; Si 0.26 -0.21 -2.96; P 0.25 0.74 3.17; Si 1.09 -2.04 2.50; O 1.11 -0.56 3.19; Si 3.04 -0.24 -1.65; O 0.08 -3.18 -1.39; O 3.42 0.55 -0.29; Si 0.66 -3.46 0.07; Si -3.03 -1.29 1.31"}, "cell 3": {"from_its_crystal_eV": 0.41, "charge_correction_in_that_eV": 1.7, "film's_bonds_changed": {"broken": {"Si–O": 2, "P–O": 1}, "made": {"Si–O": 2}}, "neighbours_Å": "O 1.75, O 1.76, O 1.89, O 2.02, O 2.72, O 2.86", "guest's_Bader_charge_e": 2.33, "cell's_moment_μB": 0, "lowest_empty_level": {"over_the_film's_valence_edge_eV": 0.94, "share_on_the_guest": 0.78}, "atoms_within_3.6_Å_of_the_guest_xyz": "O 0.35 -0.25 -1.70; O -0.36 -1.69 0.34; O -0.91 1.55 0.58; O 1.70 0.45 1.00; O -2.62 -0.71 -0.17; O 0.28 -0.65 2.77; Si -1.94 -2.16 0.30; Si 1.85 -0.53 2.39; Si 0.59 -1.70 -2.49; P -0.89 2.93 1.26; O 2.05 2.56 -0.55; Si 2.78 1.75 0.64; O 1.85 -2.46 -1.86"}}}, "+3": {"mean_from_its_crystal_eV": {"r²SCAN": 2.42, "r²SCAN+rVV10": 2.18, "PBEsol": 2.71}, "mean_from_the_free_atom_eV": {"r²SCAN": -2.23, "r²SCAN+rVV10": -2.69, "PBEsol": -3.11, "HSE06": -2.85, "DD-PBE0": -3.59}, "r²SCAN_lowest_sites": {"cell 1": {"from_its_crystal_eV": 2.62, "charge_correction_in_that_eV": 3.47, "film's_bonds_changed": {"broken": {"Si–O": 1}, "made": {"Si–O": 1}}, "neighbours_Å": "O 1.79, O 2.05, O 2.34, O 2.40, O 2.42, O 2.57", "guest's_Bader_charge_e": 2.08, "cell's_moment_μB": 1.0, "guest's_Hirshfeld_moment_μB": 0.96, "highest_filled_level": {"over_the_film's_valence_edge_eV": -1.09, "share_on_the_guest": 0.85}, "lowest_empty_level": {"over_the_film's_valence_edge_eV": 0.5, "share_on_the_guest": 0.79}, "atoms_within_3.6_Å_of_the_guest_xyz": "O -1.55 0.33 0.85; O 0.39 1.78 -0.94; O -0.91 -1.45 -1.59; O 2.25 -0.84 -0.05; O -0.50 -2.26 0.70; O 1.78 0.92 1.62; Si -1.20 -2.83 -0.69; Si -2.82 1.40 0.82; Si 3.04 -0.05 1.20; P 0.46 2.96 -1.88; Si -0.72 -2.60 2.29; O 0.34 -1.72 3.09"}, "cell 2": {"from_its_crystal_eV": 2.62, "charge_correction_in_that_eV": 3.09, "film's_bonds_changed": {"broken": {"Si–O": 1}, "made": {"Si–O": 2}}, "neighbours_Å": "O 1.81, O 2.05, O 2.13, O 2.13, O 2.33", "guest's_Bader_charge_e": 2.04, "cell's_moment_μB": 1.0, "guest's_Hirshfeld_moment_μB": 0.93, "highest_filled_level": {"over_the_film's_valence_edge_eV": -0.49, "share_on_the_guest": 0.85}, "lowest_empty_level": {"over_the_film's_valence_edge_eV": 1.13, "share_on_the_guest": 0.8}, "atoms_within_3.6_Å_of_the_guest_xyz": "O -1.31 1.22 0.26; O 1.06 0.94 1.48; O -0.46 -0.32 -2.05; O -1.56 -1.42 -0.31; O 1.54 -1.66 0.56; Si -2.04 -1.32 -1.90; O -0.60 -2.44 1.85; P 0.69 2.31 2.03; Si -2.07 1.99 1.48; Si -1.72 -2.73 0.72; Si 1.00 -2.55 1.90; O 3.33 -0.01 -0.36; Si 0.22 0.14 -3.48; O -0.79 2.32 2.50; Si 3.22 -1.40 0.45; O 0.81 3.38 0.91"}, "cell 3": {"from_its_crystal_eV": 2.03, "charge_correction_in_that_eV": 3.33, "film's_bonds_changed": {"broken": {"Si–O": 2}, "made": {"Si–O": 2}}, "neighbours_Å": "O 1.77, O 1.92, O 2.10, O 2.23", "guest's_Bader_charge_e": 2.03, "cell's_moment_μB": 1.0, "guest's_Hirshfeld_moment_μB": 0.94, "highest_filled_level": {"over_the_film's_valence_edge_eV": -0.97, "share_on_the_guest": 0.86}, "lowest_empty_level": {"over_the_film's_valence_edge_eV": 0.75, "share_on_the_guest": 0.8}, "atoms_within_3.6_Å_of_the_guest_xyz": "O -1.51 -0.53 0.76; O 1.59 -0.79 0.73; O 0.75 1.72 -0.94; O -0.62 0.14 -2.14; Si 0.17 1.56 -2.51; P 2.51 -1.81 0.05; O 1.58 -2.59 -0.88; Si -2.16 -1.00 2.21; Si -1.96 -0.71 -2.63; O -1.64 2.38 1.75; O -1.74 -2.16 -1.98; Si 2.22 2.55 -0.74"}}}}, "doubts": ["Some of these results are doubtful; see the notes after them."], "notes_on_the_results": {"doubts": ["No lower charge than the stablest was tried.", "At charge +2, the cells' sites rank quite differently in PBEsol, HSE06 and DD-PBE0 than in r²SCAN, so the mean there is probably too high, and its levels unsure."]}, "run_times": ["the guest's starting places, by geometry alone, 3 runs: 8 to 10 s each on 4 vCPUs (AMD EPYC 9755).", "relaxations with a learned potential, and not DFT, 24 runs (111 atoms): 6 to 37 s each on one shared H100.", "relaxations at each charge, in r²SCAN at the searches' cutoff, in our DFT code, 3 runs (111 atoms): 178 to 201 s each on one H100.", "single points in r²SCAN, then r²SCAN+rVV10, then PBEsol, with the search for lower states, in our DFT code, 15 runs (110 to 111 atoms): 50 to 819 s each on 8 vCPUs (AMD EPYC, AMD EPYC 9755).", "single points in HSE06, then DD-PBE0, with the search for lower states, in our DFT code, 3 runs (110 atoms): 14 to 17 s each on one H200.", "relaxations at each charge, in r²SCAN at the searches' cutoff, in our DFT code, 2 runs (111 atoms): 515 to 1,268 s each on 4 vCPUs (AMD EPYC 9755).", "single points in HSE06, then DD-PBE0, with the search for lower states, in our DFT code, 12 runs (111 atoms): 30 to 55 s each on one H100.", "relaxations of the film with the guest taken out, in r²SCAN at the searches' cutoff, in our DFT code, 3 runs (110 atoms): 365 to 573 s each on 4 vCPUs (AMD EPYC 9755).", "single points in r²SCAN, with the search for lower states, in our DFT code, 3 runs (110 atoms): 95 to 211 s each on 8 vCPUs (AMD EPYC 9755).", "the free atom in r²SCAN, in our DFT code (1 atoms): 245 s on 8 vCPUs (AMD EPYC).", "the free atom in r²SCAN+rVV10, in our DFT code (1 atoms): 95 s on 8 vCPUs (AMD EPYC).", "the free atom in PBEsol, in our DFT code (1 atoms): 60 s on 8 vCPUs (AMD EPYC).", "the free atom in HSE06, in our DFT code (1 atoms): 80 s on 8 vCPUs (AMD EPYC).", "the free atom in DD-PBE0, in our DFT code (1 atoms): 301 s on 8 vCPUs (AMD EPYC 9755).", "the guest's own crystal, relaxed in r²SCAN, in our DFT code (2 atoms): 14 s on 8 vCPUs (AMD EPYC).", "the guest's own crystal, relaxed in r²SCAN+rVV10, in our DFT code (2 atoms): 18 s on 8 vCPUs (AMD EPYC).", "the guest's own crystal, relaxed in PBEsol, in our DFT code (2 atoms): 10 s on 8 vCPUs (AMD EPYC)."]}